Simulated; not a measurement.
{"title": "The residual resistivity of CoSi2 (fluorite) with F on sites of Co, 2.9 for each 100 of all its sites, which is 9% of its Co sites", "composition, at.%": {"Co": 30.4, "Si": 66.7, "F": 2.9}, "the perfect crystal": "CoSi2 (fluorite), Fm-3m (225)", "series": ["The residual resistivity of CoSi2 (fluorite) with F on sites of Co", "The residual resistivity of CoSi2 (fluorite) with defects, about 3 for each 100 of all the crystal's sites", "The residual resistivity of silicides with F on sites of the other element, about 3 for each 100 of all the crystal's sites"], "method": "The Kubo–Greenwood formula, summed by our own script on the levels and velocities of plane-wave PAW DFT in VASP 6.6.1, in r²SCAN, PBEsol and LDA, all on structures that PBEsol relaxed at 520 eV on 2×2×2 k-points. Each method has one self-consistent run on each cell, on 8 other inequivalent k-points, at 400 eV, with a Gaussian smearing of 0.1 eV and the PBE PAW datasets F, Si and Co. These cells have no spin, since PBEsol, begun with parallel moments, had kept none over 0.15 μB by the end of its relaxation, though its iterations can lose weak ones. A periodic cell conducts perfectly by itself, so each one's conductivity, as a mean over directions, was summed with an added scattering rate η of 0.1 to 0.5 eV (a Lorentzian's half width), and fitted to 1/(ρ + aη) + cη. The result is the cells' mean ρ, and the extrapolation is our own. The atoms are at rest, so it leaves out phonons, as well as grain boundaries, surfaces, spin–orbit coupling and localisation beyond the cell.", "structures found by": "Three supercells of different shapes each had 69 Co and 138 Si sites. In each, 6 random Co atoms were replaced by F. Each cell was shaken and relaxed on the learned potential PET-MAD, and PBEsol then relaxed its atoms and its cell. The disorder is frozen in, and wasn't annealed. We didn't calculate whether the crystal would hold so much, or would hold it in this form, so a real film may instead have other defects, clusters or a second phase.", "our tests": "We compared about 680 of our results with about 3 defects for each 100 sites, in PBEsol, with the dilute limit by another method and program, which they needn't match exactly. In hosts with ample carriers, about 530 defects with no spin gave a median of 0.99 times that limit, with four fifths between 0.78 and 1.22 times, and all between 0.3 and 2.5. Another 70 weak scatterers, whose limit is under 5 µΩ·cm, gave 0.8 to 2.3 times, and 34 that were run with spin 0.2 to 1.9. In semimetals and other hosts with few carriers, 46 gave 0.1 to 3.3 times. That leaves out the cases that we call unresolved and ten whose guests lay in another place, and no larger amount was compared. The functionals share these errors, so their spread is no bound on them.", "lab check": "This method narrowly passed its lab check on crystals. r²SCAN (or PBEsol, for three with moments) was off by a factor of 1.32 on average, where our limit for passing is 1.35, against the measured residual resistivities of 21 crystals with 2 to 26% of vacancies or solutes. It gave 0.6 to 1.3 times the measured value, but 3.5 times for one nitride whose perfect crystal is unstable. It put in the right order all ten pairs that differ only in amount, and whose measured values differ by over 20%. None had interstitials or exchanged atoms, and none was of NiAl, TiN, Ru, Mo, Rh or Ir.", "doubts": ["Some of these results are doubtful; see the notes after them."], "results": {"r²SCAN": {"the residual resistivity, in µΩ·cm": 74.0, "the same from each cell alone, µΩ·cm": [58.7, 78.9, 84.3], "the same from η of 0.2 to 0.6 eV, µΩ·cm": 77.8, "the same for the perfect crystal, which should give zero, µΩ·cm": 0.3, "states at the Fermi level, per eV and atom": 0.26, "the perfect crystal's states there": 0.31}, "PBEsol": {"the residual resistivity, in µΩ·cm": 71.3, "the same from each cell alone, µΩ·cm": [56.7, 78.2, 79.0], "the same from η of 0.2 to 0.6 eV, µΩ·cm": 75.2, "the same for the perfect crystal, which should give zero, µΩ·cm": 0.4, "states at the Fermi level, per eV and atom": 0.28, "the perfect crystal's states there": 0.34}, "LDA": {"the residual resistivity, in µΩ·cm": 70.5, "the same from each cell alone, µΩ·cm": [55.8, 78.0, 77.8], "the same from η of 0.2 to 0.6 eV, µΩ·cm": 74.4, "the same for the perfect crystal, which should give zero, µΩ·cm": 0.4, "states at the Fermi level, per eV and atom": 0.28, "the perfect crystal's states there": 0.34}}, "the methods' range, as % of their mean": 5, "the resistivity over the number of defects for each 100 of all the sites, µΩ·cm": {"r²SCAN": 26, "PBEsol": 25, "LDA": 24}, "each element's rough share of the states at the Fermi level within the atoms' spheres, in r²SCAN, %": {"Co": 74, "Si": 25, "F": 1}, "the relaxed cells, in PBEsol": {"density, g/cm³": 4.87, "the perfect crystal's density, g/cm³": 5.09, "swelling over the perfect crystal with as many sites, % by volume (unsure by 0.5 points or more)": 1.4, "the largest principal strain of any cell against the perfect crystal, at equal volumes, % (unsure by up to 2 points)": 0.3, "rms move of the atoms from their sites, Å": 0.21, "shortest and typical distance from an atom of the first element to the nearest of the second, Å": {"F–F": [4.66, 5.25], "F–Co": [2.8, 2.87], "F–Si": [1.76, 1.83], "Co–Co": [3.62, 3.72], "Co–Si": [2.18, 2.23], "Si–Si": [2.43, 2.58]}}, "the first cell": {"vectors, Å": [[5.347, -8.032, 8.012], [-10.651, -8.016, -2.683], [7.981, -8.032, -10.656]], "atoms, Å": [["F", -0.77, -16.07, -9.91], ["F", 5.35, -15.3, -4.56], ["F", -1.8, -16.65, 2.86], ["F", -3.33, -5.45, -3.4], ["F", -3.3, -8.74, -0.11], ["F", -6.03, -13.37, 1.9], ["Si", 1.4, -14.58, -9.36], ["Si", 3.99, -12.0, -6.64], ["Si", 4.02, -12.01, -9.29], ["Si", 6.61, -9.34, -6.65], ["Si", 6.66, -9.35, -9.33], ["Si", -1.51, -14.54, -9.16], ["Si", 1.32, -17.34, -6.68], ["Si", 3.86, -14.52, -3.8], ["Si", 3.9, -14.72, -6.73], ["Si", 6.65, -11.99, -3.97], ["Si", 6.66, -12.01, -6.66], ["Si", -1.33, -17.37, -6.63], ["Si", -1.53, -17.56, -9.14], ["Si", 1.32, -14.69, -6.67], ["Si", 3.92, -17.48, -3.93], ["Si", 6.68, -14.69, -1.27], ["Si", 6.83, -14.52, -3.78], ["Si", 9.36, -12.05, -1.32], ["Si", 9.31, -12.04, -3.97], ["Si", 1.32, -17.37, -3.98], ["Si", 6.69, -17.39, -1.31], ["Si", 4.0, -6.69, -6.66], ["Si", 9.35, -14.7, -1.32], ["Si", 1.36, -20.07, -1.33], ["Si", 1.37, -20.04, -3.97], ["Si", 4.04, -17.38, -1.31], ["Si", -1.29, -11.98, -9.37], ["Si", 1.35, -9.36, -6.67], ["Si", -1.3, -14.72, -6.66], ["Si", 1.36, -12.04, -4.01], ["Si", 1.35, -12.05, -6.66], ["Si", 4.0, -9.35, -4.0], ["Si", 3.99, -9.36, -6.66], ["Si", -4.02, -14.68, -6.63], ["Si", -4.02, -14.73, -9.34], ["Si", -1.3, -12.05, -6.68], ["Si", 1.31, -14.72, -3.99], ["Si", 3.99, -11.97, -1.29], ["Si", 4.01, -12.0, -3.97], ["Si", 6.68, -9.36, -1.3], ["Si", 6.64, -9.39, -3.94], ["Si", -1.31, -14.71, -3.98], ["Si", 1.38, -17.39, -1.33], ["Si", 4.03, -14.71, 1.32], ["Si", 4.04, -14.71, -1.28], ["Si", 6.7, -12.03, 1.37], ["Si", 6.71, -12.0, -1.26], ["Si", -1.29, -17.39, -1.37], ["Si", -1.3, -17.39, -3.98], ["Si", 1.37, -14.72, -1.34], ["Si", 6.7, -14.71, 1.36], ["Si", -6.62, -12.07, -6.67], ["Si", 9.36, -12.04, 1.37], ["Si", -3.93, -9.38, -6.69], ["Si", -3.92, -12.08, -6.71], ["Si", -1.29, -9.41, -4.04], ["Si", -1.29, -9.38, -6.68], ["Si", 1.38, -6.7, -3.99], ["Si", -1.28, -12.06, -4.0], ["Si", 1.38, -9.35, -1.34], ["Si", 1.34, -9.36, -3.99], ["Si", 4.0, -6.71, -1.33], ["Si", 4.01, -6.71, -3.99], ["Si", -3.92, -12.1, -4.0], ["Si", -1.3, -14.71, -1.34], ["Si", 1.35, -12.05, 1.3], ["Si", 1.36, -12.03, -1.33], ["Si", 4.03, -9.35, 1.36], ["Si", 4.02, -9.38, -1.31], ["Si", -3.98, -14.72, -1.34], ["Si", -3.96, -14.74, -4.0], ["Si", -1.32, -12.08, -1.31], ["Si", 1.39, -14.71, 1.29], ["Si", 4.14, -11.96, 3.99], ["Si", 4.04, -12.05, 1.33], ["Si", 6.65, -9.41, 3.93], ["Si", 6.7, -9.38, 1.35], ["Si", -1.27, -14.66, 1.19], ["Si", 1.38, -4.03, -4.0], ["Si", -6.41, -9.56, -3.83], ["Si", -1.11, -17.55, 1.2], ["Si", -4.16, -6.87, -4.2], ["Si", -3.9, -9.43, -4.06], ["Si", -1.46, -6.68, -1.37], ["Si", -1.17, -6.8, -4.12], ["Si", 1.32, -4.06, -1.33], ["Si", -3.99, -12.1, -1.37], ["Si", -1.17, -9.4, 1.43], ["Si", -1.16, -9.49, -1.46], ["Si", 1.27, -6.7, 1.27], ["Si", 1.35, -6.7, -1.33], ["Si", -6.67, -12.1, -1.41], ["Si", -6.62, -12.09, -4.04], ["Si", -4.16, -9.58, -1.51], ["Si", -1.32, -12.0, 1.33], ["Si", 1.4, -9.32, 4.01], ["Si", 1.4, -9.38, 1.37], ["Si", 3.84, -6.82, 3.81], ["Si", 4.01, -6.7, 1.3], ["Si", -3.86, -11.92, 1.31], ["Si", -1.21, -14.53, 4.14], ["Si", -4.0, -3.87, -1.26], ["Si", 1.21, -11.91, 3.82], ["Si", 4.03, -9.36, 6.71], ["Si", 4.03, -9.39, 4.0], ["Si", -4.06, -14.61, 3.83], ["Si", -3.75, -14.93, 1.43], ["Si", -1.33, -11.96, 3.97], ["Si", 1.26, -1.43, -1.26], ["Si", -6.76, -6.69, -1.27], ["Si", -6.74, -9.32, -1.24], ["Si", 4.0, -14.6, -9.27], ["Si", -3.9, -6.65, -1.33], ["Si", 6.64, -12.05, -9.29], ["Si", -1.36, -4.0, -1.42], ["Si", -9.33, -9.46, -1.42], ["Si", -4.11, -9.46, 1.44], ["Si", 6.76, -14.64, -6.74], ["Si", -1.38, -6.73, 1.3], ["Si", 9.26, -12.11, -6.67], ["Si", 1.26, -4.05, 1.25], ["Si", 1.39, -17.46, -9.33], ["Si", -4.04, -12.0, 3.93], ["Si", 6.8, -17.48, -3.97], ["Si", -1.31, -9.29, 4.12], ["Si", 9.37, -14.7, -3.98], ["Si", 1.34, -6.67, 4.02], ["Si", 1.3, -19.92, -6.56], ["Si", -6.88, -11.94, 1.12], ["Si", 4.05, -17.23, -6.58], ["Si", 6.68, -20.08, -4.04], ["Si", 3.98, -9.35, -9.33], ["Si", 9.38, -17.36, -3.97], ["Si", 12.0, -14.72, -1.3], ["Si", 12.0, -14.8, -3.86], ["Si", 3.99, -20.04, -4.01], ["Si", -1.34, -14.6, -12.08], ["Si", 1.36, -11.99, -9.37], ["Co", 2.76, -13.39, -10.76], ["Co", 5.35, -10.7, -10.64], ["Co", 0.01, -18.74, -8.03], ["Co", 2.62, -16.03, -8.13], ["Co", 5.33, -13.41, -7.92], ["Co", 8.01, -10.68, -8.0], ["Co", 2.69, -18.66, -5.36], ["Co", 7.97, -13.4, -5.3], ["Co", 5.37, -18.69, -2.73], ["Co", 7.99, -16.04, -2.68], ["Co", 10.73, -13.37, -2.69], ["Co", -2.63, -13.39, -10.68], ["Co", -2.74, -16.05, -7.92], ["Co", 0.02, -13.38, -8.07], ["Co", 2.67, -10.7, -8.0], ["Co", 5.33, -8.03, -8.02], ["Co", 0.02, -16.04, -5.34], ["Co", 2.71, -13.41, -5.32], ["Co", 5.33, -10.7, -5.32], ["Co", 0.03, -18.73, -2.66], ["Co", 2.72, -16.05, -2.68], ["Co", 5.35, -13.28, -2.56], ["Co", 8.02, -10.7, -2.63], ["Co", 5.37, -16.05, 0.01], ["Co", 8.04, -13.37, 0.03], ["Co", -5.32, -13.39, -8.01], ["Co", -2.63, -10.7, -8.02], ["Co", -2.61, -13.4, -5.34], ["Co", 0.03, -10.71, -5.34], ["Co", 2.67, -8.03, -5.32], ["Co", -2.63, -16.05, -2.65], ["Co", 0.03, -13.37, -2.64], ["Co", 2.67, -10.68, -2.66], ["Co", 5.33, -8.04, -2.64], ["Co", 0.03, -16.06, 0.02], ["Co", 2.69, -13.37, 0.01], ["Co", 5.36, -10.68, 0.05], ["Co", 5.35, -13.38, 2.7], ["Co", 8.05, -10.69, 2.73], ["Co", -5.22, -10.78, -5.35], ["Co", -2.64, -8.01, -5.31], ["Co", -5.3, -13.41, -2.69], ["Co", -2.63, -10.7, -2.65], ["Co", -0.05, -7.99, -2.64], ["Co", 2.67, -5.36, -2.65], ["Co", -2.72, -13.36, 0.06], ["Co", 0.0, -10.67, 0.01], ["Co", 2.68, -8.04, 0.02], ["Co", -0.06, -13.41, 2.61], ["Co", 2.71, -10.75, 2.7], ["Co", 5.36, -7.99, 2.71], ["Co", 5.4, -10.66, 5.35], ["Co", -7.95, -10.69, -2.72], ["Co", -5.31, -7.98, -2.6], ["Co", -5.35, -10.8, 0.0], ["Co", -0.12, -5.39, -0.08], ["Co", -2.64, -10.56, 2.69], ["Co", 0.01, -8.01, 2.69], ["Co", 2.57, -5.37, 2.57], ["Co", -2.69, -13.34, 5.23], ["Co", 0.1, -10.72, 5.31], ["Co", 2.75, -7.99, 5.35], ["Co", -10.53, -8.0, -2.66]]}, "notes_on_the_results": {"doubts": ["In the relaxation up to 6 of a cell's atoms on sites moved by over 0.6 Å, so many of its defects may have changed their form, and the name says only how they began.", "A relaxation stopped early, with forces of up to 0.38 eV/Å and pressures of up to 0.2 GPa."]}, "run_times": ["relaxations with the learned potential PET-MAD, and not DFT, 4 runs (207 atoms): 42 to 796 s each on 4 vCPUs (AMD EPYC, Intel Xeon).", "PBEsol test for moments, in VASP, 4 runs (207 atoms): 1,634 to 2,269 s each on 32 vCPUs (AMD EPYC, Intel Xeon).", "PBEsol relaxation, in VASP, 8 runs (207 atoms): 954 to 6,823 s each on 32 vCPUs (AMD EPYC, Intel Xeon).", "r²SCAN single point with optical matrix elements, in VASP, 6 runs (207 atoms): 1,421 to 4,424 s each on 32 vCPUs (AMD EPYC, Intel Xeon).", "PBEsol single point with optical matrix elements, in VASP, 6 runs (207 atoms): 939 to 2,062 s each on 32 vCPUs (AMD EPYC, Intel Xeon).", "LDA single point with optical matrix elements, in VASP, 6 runs (207 atoms): 1,078 to 2,909 s each on 32 vCPUs (AMD EPYC)."]}